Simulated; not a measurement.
{"formula": "TlRu(SO4)2", "space_group": "C2/m", "property": "Mössbauer parameters", "of": {"nucleus": "99Ru"}, "method": {"name": "r²SCAN", "program": "dft", "known_error": "In our tests its isomer shifts missed 11 measured ones by 0.06 mm/s on average, of a range of 1.9."}, "notes": ["The parameters are for atoms at rest. Velocities are for the γ ray of 89.4 keV. The coupling is eQVzz, for the excited level's tabulated quadrupole moment Q of +231 mb (Stone, IAEA, INDC(NDS)-0833, 2021).", "The hyperfine field rests on the calculated magnetic order, leaves out its orbital and dipolar parts, which can be as large, and isn't given as a value. In our tests on two oxides, with parallel spins, it was 0.9 and 2.9 times the measured one.", "The isomer shift is against Ru metal, from the density at the nucleus by a straight line that is fitted to the measured shifts of 11 sites. Four of those are complex ions, which we calculated in salts of our own choice. We haven't compared this nucleus's calculated couplings with measured ones.", "Spin–orbit coupling is left out, which can move the gradients at and beside Tl. In our tests it moved some heavy elements' by next to nothing, and Bi's in Bi₂Se₃ by over half.", "The gradients are those of the magnetic state, whose order, uneven filling of the orbitals or slight distortion can give a site a gradient or an asymmetry that the structure's symmetry forbids.", "The gradient at Ru depends on how its open d shell is filled, which spin–orbit coupling, left out here, can change. In our tests on four salts of Fe with nearly degenerate d orbitals, the splittings were mostly 1.6 to 3 times too large.", "The remaining notes are on the crystal's structure and ground state.", "The magnetic orders were compared without spin–orbit coupling, which is strong on Ru, and can change which is lowest.", "r²SCAN can choose the wrong magnetic order, or give one to a crystal that really has none."], "caution": "The crystal's structure or ground state is in some doubt; see the notes after the results.", "values": {"sites": {"Ru": {"isomer_shift_mm_per_s": -0.72, "quadrupole_coupling_mm_per_s": -1.27, "Vzz_1e21_V_per_m2": -16.4, "asymmetry": 0.64, "Vzz_axis": "at 71° to its shortest bond (to O)", "contact_hyperfine_field_T": null}}}, "structure": {"cell": {"a": 8.13, "b": 5.192, "c": 8.215, "beta": 95.76}, "sites": [["Tl", "2a", 0, 0, 0], ["Ru", "2c", 0, 0, 0.5], ["S", "4i", 0.3791, 0, 0.6897], ["O", "4i", 0.2541, 0, 0.5478], ["O", "4i", 0.3179, 0, 0.8492], ["O", "8j", 0.0099, 0.2684, 0.3215]], "relaxed_in": "r²SCAN", "starting_structure": "a calculated one from the Alexandria database"}, "ground_state": {"method": "r²SCAN", "program": "dft", "energy_above_hull_meV_per_atom": 7, "magnetic_order": "antiferromagnetic"}, "notes_on_the_results": {"notes": ["At Ru the calculation gives a contact hyperfine field of size 21.4 T.", "By Löwdin's projections, Ru's d orbitals hold 6.38 electrons, and dxy + dx²−y² − (dxz + dyz)/2 − dz² is −0.55, with z along the axis of Vzz. These counts move charge from anions to cations, so they compare only between sites with like neighbours, and to about 0.03 electron. A positive imbalance makes Vzz more positive, but uneven p orbitals, which aren't counted, often outweigh it.", "The remaining notes are on the crystal's structure and ground state.", "The crystal lies 7 meV per atom above another structure of this formula, one from our own calculations in space group R-3.", "Without a U, the gap in r²SCAN of a compound with moments on an open d shell can be several times too narrow."]}, "run_times": {"this_property": ["r²SCAN single point with electric field gradients (24 atoms, 128 k-points, spin-polarised): 20 s on 16 vCPUs (AMD EPYC).", "r²SCAN single point (24 atoms, 128 k-points, spin-polarised): 54 s on 16 vCPUs (Intel Xeon).", "Together these used 20 vCPU-minutes."]}}